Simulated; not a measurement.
{"formula": "La3HfSb5", "space_group": "P6_3/mcm", "property": "Mössbauer parameters", "of": {"nucleus": "121Sb"}, "method": {"name": "r²SCAN+rVV10", "program": "dft", "known_error": "In our tests its isomer shifts missed 16 measured ones by 0.5 mm/s on average, and its quadrupole couplings missed 83 measured ones of various elements, three of them Sb's, by 10% in the median."}, "notes": ["The parameters are for atoms at rest. Velocities are for the γ ray of 37.13 keV. The coupling is eQVzz, for the ground level's tabulated quadrupole moment Q of −543 mb (Stone, IAEA, INDC(NDS)-0833, 2021). A site's number counts its element's sites in the structure's order.", "The isomer shift is against InSb, from the density at the nucleus by a straight line that is fitted to the measured shifts of 16 sites. In our tests that line put InSb itself at +0.47 mm/s, and not at zero. How well it ranks similar crystals hasn't been tested.", "Spin–orbit coupling is left out, which can move the gradients at and beside Hf and Sb. In our tests it moved some heavy elements' by next to nothing, and Bi's in Bi₂Se₃ by over half."], "caution": "Some of these results are doubtful; see the notes after them.", "values": {"sites": {"Sb1": {"isomer_shift_mm_per_s": -0.14, "quadrupole_coupling_mm_per_s": -15.09, "Vzz_1e21_V_per_m2": 34.4, "asymmetry": 0, "Vzz_axis": "along c (towards a neighbouring Sb)"}, "Sb2": {"isomer_shift_mm_per_s": 0.75, "quadrupole_coupling_mm_per_s": -2.3, "Vzz_1e21_V_per_m2": 5.24, "asymmetry": 0.02, "Vzz_axis": "along c"}}, "mean_isomer_shift_mm_per_s": 0.39}, "structure": {"cell": {"a": 9.622, "c": 6.354}, "sites": [["La", "6g", 0.3825, 0, 0.25], ["Hf", "2b", 0, 0, 0], ["Sb", "4d", "1/3", "2/3", 0], ["Sb", "6g", 0.7437, 0, 0.25]], "relaxed_in": "r²SCAN+rVV10", "starting_structure": "a calculated one from the Materials Project"}, "ground_state": {"method": "r²SCAN+rVV10", "program": "dft", "energy_above_hull_meV_per_atom": 0, "magnetic_order": "none"}, "notes_on_the_results": {"notes": ["At Sb2, a coarser mesh of k-points changes the quadrupole coupling by 0.21 mm/s.", "By Löwdin's projections, Sb1's valence shell holds 1.62 s and 3.57 p electrons, of which the p orbital along the axis of Vzz holds 0.97 electrons, and the two across it 1.30 each on average; Sb2's valence shell holds 1.55 s and 3.67 p electrons, of which the p orbital along the axis of Vzz holds 1.21 electrons, and the two across it 1.23 each on average. These counts move charge from anions to cations, so they compare only between sites with like neighbours, and to about 0.03 electron. In our tests such counts followed large changes of a gradient, but not always those of about 10%. In a few test crystals an s electron was worth about −19 mm/s of shift, and a p electron +1."]}, "run_times": {"this_property": ["r²SCAN+rVV10 single point with electric field gradients, 2 runs (18 atoms): 17 s (200 k-points) and 22 s (490 k-points) on 16 vCPUs (AMD EPYC).", "r²SCAN+rVV10 single point (18 atoms, 200 k-points): 21 s on 16 vCPUs (AMD EPYC).", "Together these used 16 vCPU-minutes."]}}